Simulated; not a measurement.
{"formula": "Pa2MgIr2", "space_group": "P4/mbm", "property": "optical response and colour of a metal", "method": {"name": "r²SCAN", "program": "dft", "known_error": "In our tests on 21 metals, its reflectance near 633 nm missed the measured one by 4 percentage points in the median, but by 19 to 28 in copper, TiN and AuAl₂, and in an earlier test by 38 in VN."}, "notes": ["The spectrum is that of independent particles, without local fields or spin–orbit coupling. The free electrons' damping isn't calculated, but taken as 0.1 eV. The transitions between bands are smeared by 0.1 eV, and their lifetimes, which would smooth peaks and dips, are left out.", "A reflectance is a flat surface's at normal incidence, and the colour is that of its mirror reflection in daylight. They and ε are means over polarisations. The film is free-standing and has that mean ε, and the sunlight is AM1.5G. The sphere is far smaller than the wavelength, and a value for a range is a mean over photon energy. The dip is the lowest clear local minimum from 390 to 750 nm, and its place is only rough.", "Correlation, which makes the electrons of a narrow f band heavier, is left out, so the real plasma energies are probably lower. r²SCAN misplaces the f levels of Pa, so the transitions from or to them are unreliable.", "The lowest plasmon is taken as the first energy at which ε₁ rises through zero with an ε₂ under 2, or under 5 if that zero is sharp. The strongest peak of energy loss can lie far higher. Over 8 eV ε₁ often grazes zero, so the plasmon can be many eV wide, and another zero could have counted. Its energy hasn't been tested against measurement.", "The remaining notes are on the crystal's structure and ground state.", "Few compounds of Pa have been made, so a missing competing phase is likelier than usual.", "DFT can miss strong correlation in the 5f bands of protactinium, so the real states at the Fermi level may be quite different."], "values": {"unscreened_plasma_energy_of_free_electrons_eV": 2.62, "least_unscreened_plasma_energy_over_polarisations_eV": 2.44, "polarisation_of_plasmon_and_onset": "along c", "lowest_plasmon_eV": 16.02, "interband_onset_eV": null, "reflectance_percent": {"450 nm": 50, "550 nm": 56, "633 nm": 55, "650 nm": 56}, "permittivity_at_633_nm": {"ε1": 2.3, "ε2": 24}, "dip_in_reflectance": {"wavelength_nm": 400, "reflectance_percent": 48}, "interband_ε2": {"0.5 eV": 95, "0.75 eV": 59, "1 eV": 42, "1.25 eV": 36, "1.5 eV": 29, "2 eV": 24, "3 eV": 17, "5 eV": 12}, "colour_CIELAB": {"L*": 79, "a*": -1, "b*": 4, "C*": 4}, "sunlight_absorbed_by_an_opaque_piece_percent": 41, "daylight_through_a_10_nm_film_percent": 19, "width_of_hyperbolic_range_eV": 0.0, "absorption_of_a_small_sphere_in_water_um2_per_um3": {"400 to 700 nm": 12, "700 to 1350 nm": 4.4}, "mean_interband_ε2_from_800_to_2500_nm": 48}, "structure": {"cell": {"a": 7.63, "c": 3.62}, "sites": [["Pa", "4g", 0.1684, 0.6684, 0], ["Mg", "2b", 0, 0, 0.5], ["Ir", "4h", 0.362, 0.862, 0.5]], "relaxed_in": "r²SCAN", "starting_structure": "a calculated one from the Open Quantum Materials Database"}, "ground_state": {"method": "r²SCAN", "program": "dft", "energy_above_hull_meV_per_atom": 3, "magnetic_order": "none"}, "notes_on_the_results": {"notes": ["The free electrons' plasma energy is 2.62 eV (2.4 across c and 2.9 along c). The plasmon is given for light polarised along c, where the crystal conducts best. That polarisation's ε₁ first rises through zero at 0.96 eV, but with an ε₂ of 39 that is too damped to count as a plasmon. The lowest zero that is sharp, or has little loss, is the plasmon at 16.02 eV.", "For light polarised along c, the ε₂ of the transitions between bands is already over 1 at 0.3 eV, the lowest energy that is looked at, so no onset is given. A clear window, in which it stays under 1 just above the plasmon, is looked for only where the plasmon lies under 5 eV.", "The absorption of a small sphere of it in water has no strong, clear peak between 0.5 and 5 eV, but rises to 43 μm² per μm³ by 5 eV. The sphere's plasmon needs ε₁ near −3.5 and a small ε₂.", "From 2.24 eV to 2.76 eV, ε₁ is negative for one polarisation and positive for another, and that is the widest of several such stretches. But to count as hyperbolic it has to be larger in size than ε₂ in both, and no such range is 0.05 eV wide. Within that stretch it comes nearest at 2.60 eV, where ε is −1.2 + 18i across c and 2.9 + 20i along c."]}, "run_times": {"this_property": ["r²SCAN single point with independent-particle optics (10 atoms, 256 k-points, 201 bands, k·p interpolation between the k-points): 4.6 min on 4 vCPUs (Intel Xeon)."]}}